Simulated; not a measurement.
{"film": "hydrogenated amorphous silicon, with 10% H", "gas": "Cl₂", "method": "Plane-wave PAW DFT in VASP 6.6.1, at Γ, in fixed periodic cells with one neutral molecule or atom of the gas. The learned potential PET-MAD-S 1.6, with D3, proposed the sites and paths, and chose the optimiser's steps. Any structure here was then relaxed on r²SCAN+rVV10's own forces, with a cutoff of 400 eV and VASP's standard PAW datasets for most non-metals. Those settings also gave the vibrations, and leave multiple bonds such as N₂'s about 1% too long. Energies are single points at those structures, with more accurate datasets and a cutoff of 600 eV, in r²SCAN+rVV10, rev-vdW-DF2, PBE0-D3(BJ) and r²SCAN. The last lacks long-range dispersion, and any of them may prefer another site or path than the first's. Spin is assumed to be absent. Energies have no zero-point or thermal term, unless they say so.", "cells": "The film is modelled by 6 periodic cells, with no surface, which were chosen from 20 for a low energy, a wide gap and few dangling bonds. First learned NEP potentials quenched them from the melt at a median of about 20 K/ps and a chosen density, with springs against gas molecules, and the learned PET-MAD-S 1.6 annealed those. r²SCAN, in an earlier build of our DFT code, then aged each by keeping whichever of over 100 local disturbances lowered it, and r²SCAN+rVV10 relaxed it to zero stress. This case tried 5 of them, with their atoms relaxed again in VASP.", "check_against_measurements": "This case has no verdict of its own. r²SCAN+rVV10's medians, with zero-point energy, were compared with measurements by marks that were set beforehand. For He, Ne, H₂, O₂, Ar and N₂ in plain, melt-quenched amorphous SiO₂ they're 0.07 eV from silica glass's heats of solution on average, and five bind too strongly. That passes the mark of 0.1 eV, but is 64% of their mean size, so it shows little more than that they're small. SiO₂ of ordinary density that was built by bond switching does the same.", "known_errors": "These are in r²SCAN+rVV10, with percentages of the values' mean size. A case's cells scatter by 0.12 eV (33%) on average, as a standard deviation, so a median of five is itself rough. In cells of 22 films, nearly all of light elements, eight k-points, relaxing at the final settings, or single points in a second code (our DFT code) each moved the value by at most 0.006 eV (under 2%) on average, as did eight copies of the cell with one molecule, in the learned potential. A harder search from another seed found a site more than 0.05 eV lower in 1 of 30 cells, by 0.38 eV (57% of that one).", "film_alone": {"atoms_in_a_cell": {"H": 12, "Si": 108}, "density_g_per_cm3": 2.16, "median_gap_at_Γ_eV": {"r²SCAN+rVV10": 1.17, "rev-vdW-DF2": 1.01, "PBE0-D3(BJ)": 2.23, "r²SCAN": 1.18}}, "definitions": "A cell's energy of solution is that of moving one molecule or atom from the vacuum to the lowest site found in that cell, and is negative where it binds. The gas has to stay whole, with no new covalent bond, though it may bind to a metal's ion, and H₂O, NH₃, HF and H₂ to any cation.", "cells_with_a_value": 0, "doubts": ["Some of these results are doubtful; see the notes after them."], "free_gas_in_r²SCAN+rVV10": {"bonds_Å": [1.98], "wavenumbers_per_cm": [560]}, "notes_on_the_results": {"doubts": ["The gas broke up or bonded to the film in 360 of the learned potential's 360 relaxations to a site. Those runs are left out. Many starts force it into tight places, so that share isn't a likelihood. Such a reaction could hold it more tightly, or carry it through in another form.", "There is no value in cells 1, 2, 3, 4 and 5. The learned potential found no site at which the gas that it was shown stays whole, so DFT had none to try."]}, "run_times": ["r²SCAN+rVV10 relaxation and vibrations of the free gas, in VASP (2 atoms): 328 s on 16 vCPUs (AMD EPYC).", "single points in r²SCAN+rVV10, then rev-vdW-DF2, then r²SCAN, then PBE0-D3(BJ), in VASP, 6 runs (2 to 120 atoms): 321 to 3,192 s each on 16 vCPUs (AMD EPYC, Intel Xeon).", "r²SCAN+rVV10 relaxation of the film alone, in VASP, 5 runs (120 atoms): 241 to 416 s each on 16 vCPUs (AMD EPYC, Intel Xeon).", "the search for sites and paths with the learned potential PET-MAD-S 1.6, 5 runs (122 atoms): 250 to 498 s each on 16 vCPUs (AMD EPYC, Intel Xeon)."]}